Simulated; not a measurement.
{"formula": "Ti8NiPd3", "space_group": "P4/mmm", "property": "relaxed structure and formation energy", "method": {"name": "r²SCAN", "program": "dft", "known_error": "On alloys and other crystals with few anions or none in our tests, it missed measured formation enthalpies by 0.05 eV per atom and volumes by 1.5% on average. Its competing phases and elements may have used any of our builds. Put on one zero, their energies agreed within 0.13 meV per atom in nine of ten, but about one magnetic run in fifty ended in another state."}, "notes": ["A learned potential took the relaxation's first steps, and DFT finished it. No distortion of lower symmetry was looked for, except any that an order of spins or orbitals brings, so the crystal may be unstable against one.", "The hull is built from a list of measured and predicted phases of these elements, in the same method. Most of those were relaxed by a learned potential and then loosely by DFT, which in a few left the potential's cell as it was.", "In our tests the cohesive energies of 22 transition metals missed by 0.4 eV per atom on average, and a compound carries its elements' errors in proportion.", "The states at the Fermi level are averaged over about 0.1 eV.", "A label such as Ti1 counts that element's sites, in the structure's order.", "The formation energy is relative to ω-Ti (lower in r²SCAN than its usual form), ferromagnetic fcc Ni and fcc Pd (ferromagnetic in r²SCAN, unlike the real metal; the moments lower that metal by about 10 meV per Pd atom).", "Our list of phases has no other structure of this formula, so none was compared."], "values": {"formation_energy_eV_per_atom": -0.407, "energy_above_hull_meV_per_atom": 3, "cohesive_energy_eV_per_atom": 4.94, "band_gap_eV": 0.0, "states_at_fermi_level_per_eV_per_atom": 0.61, "unenhanced_sommerfeld_coefficient_mJ_per_K2_per_mol_of_atoms": 1.43, "density_g_per_cm3": 6.76, "volume_Å3_per_atom": 15.57, "magnetic_order": "none", "dimensions_of_bonding": 3, "is_polar": false, "nearest_neighbours_Å": {"Ti–Ni": 2.62, "Ti–Pd": 2.73}, "neighbours": {"Ti1": "4 Pd at 2.73 Å, 9 Ti (4 at 2.78, 4 at 3.07 and 1 at 3.31 Å) and 1 Ni at 3.21 Å", "Ti2 and Ti4": "4 Pd at 2.73 Å and 9 Ti at 2.78 to 3.31 Å", "Ti3": "4 Ni at 2.62 Å and 9 Ti (4 at 2.78, 1 at 2.95 and 4 at 3.07 Å)", "Ni": "8 Ti at 2.62 Å and 4 Ni at 3.07 Å", "Pd1 and Pd2": "8 Ti at 2.73 Å and 4 Pd at 3.07 Å"}, "lowest_mixture_of_other_formulas": [{"formula": "Ti2Pd", "space_group": "I4/mmm", "share_of_atoms": 0.667, "formation_energy_eV_per_atom": -0.453, "structure_is_from": "the Materials Project"}, {"formula": "Ti8Ni3Pd", "space_group": "P4/mmm", "share_of_atoms": 0.333, "formation_energy_eV_per_atom": -0.321, "structure_is_by_analogy": true}], "energy_above_that_mixture_meV_per_atom": 3}, "structure": {"cell": {"a": 3.07, "c": 19.826}, "sites": [["Ti", "2g", 0, 0, 0.1619], ["Ti", "2g", 0, 0, 0.3291], ["Ti", "2h", 0.5, 0.5, 0.0745], ["Ti", "2h", 0.5, 0.5, 0.4165], ["Ni", "1a", 0, 0, 0], ["Pd", "1b", 0, 0, 0.5], ["Pd", "2h", 0.5, 0.5, 0.2457]], "relaxed_in": "r²SCAN", "before_relaxation": {"source": "a guess, made by putting other elements into another crystal's structure, and relaxing or resizing it with learned potentials", "space_group": "P4/mmm", "cell": {"a": 3.066, "c": 19.911}, "sites": [["Ti", "2g", 0, 0, 0.1625], ["Ti", "2g", 0, 0, 0.3296], ["Ti", "2h", 0.5, 0.5, 0.0752], ["Ti", "2h", 0.5, 0.5, 0.4164], ["Ni", "1a", 0, 0, 0], ["Pd", "1b", 0, 0, 0.5], ["Pd", "2h", 0.5, 0.5, 0.2463]]}}, "notes_on_the_results": {"notes": ["The relaxed crystal is itself among the listed phases, one built by analogy with a form of Ti₈NiCu₃.", "No lower state came from starting with parallel or opposed spins."]}, "run_times": {"relaxation_and_ground_state": ["The learned potential PET-OMat, first guess at the structure, which DFT may not use (12 atoms): 8 s on 4 vCPUs (AMD EPYC).", "r²SCAN single point, 7 runs (12 atoms): from 12 s (196 k-points, light settings) to 25 s (512 k-points) on 4 vCPUs (AMD EPYC), summing to 2.2 min.", "r²SCAN single point, 4 runs (24 atoms, spin-polarised, light settings): from 14 s to 30 s (both of those: 128 k-points) on 16 vCPUs (AMD EPYC), summing to 86 s.", "r²SCAN relaxation, 2 runs (12 atoms, 5 steps): 13 s (196 k-points) and 19 s (512 k-points) on 16 vCPUs (AMD EPYC).", "r²SCAN single point with band energies (12 atoms, 242 k-points, bands at 147 k-points): 15 s on 16 vCPUs (AMD EPYC).", "Together these used 45 vCPU-minutes."]}}